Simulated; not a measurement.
{"formula": "Ce2PtGa", "space_group": "Amm2", "property": "electric field gradients and quadrupole couplings", "method": {"name": "r²SCAN", "program": "dft", "known_error": "These runs use the DFT code's usual PAW data, as the ground state did."}, "notes": ["The gradients are for atoms at rest. Vzz is the tensor's principal value of largest size. A coupling is the size of eQVzz/h, for the isotope's tabulated quadrupole moment Q (Stone, IAEA, INDC(NDS)-0833, 2021). A site's number counts its element's sites in the structure's order.", "Spin–orbit coupling is left out, which can move the gradients at and beside Ce and Pt. In our tests it moved some heavy elements' by next to nothing, and Bi's in Bi₂Se₃ by over half.", "We haven't compared a gradient at Pt with measurement, so the known error doesn't cover it.", "The gradients are those of the magnetic state, whose order, uneven filling of the orbitals or slight distortion can give a site a gradient or an asymmetry that the structure's symmetry forbids. Where it makes a site's atoms differ, the largest is given. An NQR line leaves out the hyperfine field of that order, which would split it.", "The remaining notes are on the crystal's structure and ground state.", "r²SCAN leaves the 4f electron of trivalent Ce at the Fermi level, which can make an insulator a metal. A partly filled 4f shell has several states in r²SCAN, and a calculation can end in one that is up to 0.1 eV per atom above the lowest.", "r²SCAN can give a metal moments that are too large, or that the real one lacks, and can choose the wrong order."], "caution": "Some of these results are doubtful; see the notes after them.", "structure": {"cell": {"a": 4.361, "b": 4.122, "c": 11.084}, "sites": [["Ce", "2a", 0, 0, 0], ["Ce", "2b", 0.5, 0, 0.2847], ["Pt", "2a", 0, 0, 0.7206], ["Ga", "2b", 0.5, 0, 0.573]], "relaxed_in": "r²SCAN", "starting_structure": "a calculated one from the Open Quantum Materials Database"}, "values": {"sites": {"Ce1": {"Vzz_1e21_V_per_m2": null}, "Ce2": {"Vzz_1e21_V_per_m2": null}, "Pt": {"Vzz_1e21_V_per_m2": 27.5, "asymmetry": 0.26, "Vzz_axis": "along b"}, "Ga": {"Vzz_1e21_V_per_m2": -1.6, "asymmetry": 0.09, "isotope": "69Ga", "quadrupole_coupling_size_MHz": 6.61, "highest_NQR_line_MHz": 3.31}}}, "ground_state": {"method": "r²SCAN", "program": "dft", "energy_above_hull_meV_per_atom": 45, "magnetic_order": "antiferromagnetic"}, "notes_on_the_results": {"notes": ["In 10²¹ V/m², Vzz comes out as +3.8 (asymmetry 0.03) at Ce1 and +5.36 (asymmetry 0.84) at Ce2. That isn't given as a value, since the f shell may be partly filled, and this calculation can't be relied on for which of its orbitals are filled.", "The gradient at Pt is what is left of large parts that cancel.", "At Ga, a coarser mesh of k-points may change the gradient by up to a quarter, or by 0.04 × 10²¹ V/m² where it is small.", "Where the asymmetry is near 1, Vzz's sign and axis say little."]}, "run_times": {"this_property": ["r²SCAN single point with electric field gradients (8 atoms, 1,960 k-points, spin-polarised): 4.8 min on 16 vCPUs (Intel Xeon).", "r²SCAN single point with electric field gradients on a coarser k-mesh as a check (8 atoms, 880 k-points, spin-polarised): 1.8 min on 16 vCPUs (Intel Xeon).", "Together these used 1.8 vCPU-hours."]}}